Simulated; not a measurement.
{"formula": "Gd3WB7", "space_group": "Cmcm", "property": "magnetic moments under pressure", "method": {"name": "r²SCAN, from cells of slightly less and more volume with the shape and atoms relaxed, at 0 K", "program": "dft", "known_error": "In our tests of r²SCAN on three strongly magnetic metals, the net moment's fall with pressure was within 12% of the measured one in two of them, but three times too small in YFe₂, and in 29 crystals whose d ln m/d ln V was 1 or more, another meta-GGA found no magnetic order in half, and typically differed by a factor of two in the rest."}, "notes": ["The values leave out spin–orbit coupling.", "The remaining notes are on the crystal's structure and ground state.", "r²SCAN can choose the wrong magnetic order in a metal."], "structure": {"cell": {"a": 3.479, "b": 16.181, "c": 9.542}, "sites": [["Gd", "4c", 0, 0.2453, 0.25], ["Gd", "8f", 0, 0.1063, 0.5625], ["W", "4c", 0, 0.0551, 0.25], ["B", "4c", 0, 0.4603, 0.25], ["B", "8f", 0, 0.273, 0.532], ["B", "8f", 0, 0.3648, 0.6469], ["B", "8f", 0, 0.4785, 0.5929]], "relaxed_in": "r²SCAN", "starting_structure": "a calculated one from the Materials Project"}, "values": {"log_moment_slope_with_log_volume": 0.03, "hydrostatic_bulk_modulus_GPa": 168}, "ground_state": {"method": "r²SCAN", "program": "dft", "energy_above_hull_meV_per_atom": 10, "magnetic_order": "antiferromagnetic"}, "notes_on_the_results": {"notes": ["With 2% less and more volume (steps of 0.02 in ln V), and the shape and atoms relaxed, in the same magnetic order, the pressure changes by +3.49 and −3.22 GPa, which is a bulk modulus of 168 GPa. Each 1% of volume changes a by 0.34%, b by 0.36% and c by 0.30%.", "The integral of the spin density's size, which is 2.03 μB per atom, changes by −0.06% when squeezed and by +0.06% when stretched, so d ln m/d ln V is 0.03."]}, "run_times": {"this_property": ["r²SCAN relaxation in a fixed cell, 6 runs (44 atoms, 168 k-points, spin-polarised): from 53 s (4 steps) to 4.7 min (5 steps) on 16 vCPUs, summing to 12 min."]}}